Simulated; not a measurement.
{"formula": "Fr3BAsP", "space_group": "Cc", "property": "electric field gradients and quadrupole couplings", "method": {"name": "r²SCAN+rVV10", "program": "dft", "known_error": "In our tests on 74 crystals, 83 quadrupole couplings of various elements lay typically 10% from the measured ones, and within 25% four times in five, though small ones can be far off."}, "notes": ["The gradients are for atoms at rest. Vzz is the tensor's principal value of largest size. A coupling is the size of eQVzz/h, for the isotope's tabulated quadrupole moment Q (Stone, IAEA, INDC(NDS)-0833, 2021). A site's number counts its element's sites in the structure's order.", "We haven't compared a gradient at Fr1, Fr2 and Fr3 with measurement, so the known error doesn't cover it.", "The values leave out spin–orbit coupling.", "The remaining notes are on the crystal's structure and ground state.", "Nearly all the compounds of Fr from which the hull is built are copies of like elements' compounds, so a missing competing phase is likelier than usual.", "The gap in r²SCAN+rVV10 is typically 20 to 30% too narrow, by our tests."], "caution": "Some of these results are doubtful; see the notes after them.", "values": {"sites": {"Fr1": {"Vzz_1e21_V_per_m2": 16.5, "asymmetry": 0.52}, "Fr2": {"Vzz_1e21_V_per_m2": 14.5, "asymmetry": 0.56}, "Fr3": {"Vzz_1e21_V_per_m2": 12.0, "asymmetry": 0.52}, "B": {"Vzz_1e21_V_per_m2": -2.76, "asymmetry": 0.01, "isotope": "11B", "quadrupole_coupling_size_MHz": 2.71, "highest_NQR_line_MHz": 1.36}, "As": {"Vzz_1e21_V_per_m2": -2.0, "asymmetry": 0.85, "Vzz_axis": "at 28° to its shortest bond (to B)", "isotope": "75As", "quadrupole_coupling_size_MHz": 15.1, "highest_NQR_line_MHz": 8.39}, "P": {"Vzz_1e21_V_per_m2": -2.85, "asymmetry": 0.21}}}, "structure": {"cell": {"a": 10.05, "b": 9.866, "c": 10.034, "beta": 109.39}, "sites": [["Fr", "4a", 0, 0.0494, 0], ["Fr", "4a", 0.1004, 0.4488, 0.0367], ["Fr", "4a", 0.3, 0.1621, 0.7706], ["B", "4a", 0.3065, 0.2092, 0.2643], ["As", "4a", 0.1826, 0.2109, 0.3692], ["P", "4a", 0.4237, 0.2129, 0.1667]], "relaxed_in": "r²SCAN+rVV10", "starting_structure": "a guess, made by putting other elements into another crystal's structure, with its cell estimated from like compounds, by learned potentials and a fit to DFT's volumes"}, "ground_state": {"method": "r²SCAN+rVV10", "program": "dft", "energy_above_hull_meV_per_atom": 0, "magnetic_order": "none"}, "notes_on_the_results": {"notes": ["By Löwdin's projections, As's p orbital along the axis of Vzz holds 1.28 electrons, and the two across it 1.46 each on average. These counts move charge from anions to cations, so they compare only between sites with like neighbours, and to about 0.03 electron. In our tests an imbalance of under 0.2 electron followed the gradient poorly.", "Where the asymmetry is near 1, Vzz's sign and axis say little."]}, "run_times": {"this_property": ["r²SCAN+rVV10 single point with electric field gradients (12 atoms, 96 k-points): 36 s on 16 vCPUs (Intel Xeon).", "r²SCAN+rVV10 single point (12 atoms, 96 k-points): 37 s on 16 vCPUs (Intel Xeon).", "Together these used 19 vCPU-minutes."]}}